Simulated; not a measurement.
{"formula": "Zn2Ga3", "space_group": "P-3m1", "property": "relaxed structure and formation energy", "method": {"name": "r²SCAN", "program": "dft", "known_error": "On alloys and other crystals with few anions or none in our tests, it missed measured formation enthalpies by 0.05 eV per atom and volumes by 1.5% on average. Its competing phases and elements may have used any of our builds. Put on one zero, their energies agreed within 0.13 meV per atom in nine of ten, but about one magnetic run in fifty ended in another state."}, "notes": ["A learned potential took the relaxation's first steps, and DFT finished it. No distortion of lower symmetry was looked for, except any that an order of spins or orbitals brings, so the crystal may be unstable against one.", "The hull is built from a list of measured and predicted phases of these elements, in the same method. Most of those were relaxed by a learned potential and then loosely by DFT, which in a few left the potential's cell as it was.", "The states at the Fermi level are averaged over about 0.1 eV.", "A label such as Ga1 counts that element's sites, in the structure's order.", "The formation energy is relative to hcp Zn and α-Ga."], "values": {"formation_energy_eV_per_atom": 0.12, "energy_above_hull_meV_per_atom": 120, "cohesive_energy_eV_per_atom": 2.17, "band_gap_eV": 0.0, "states_at_fermi_level_per_eV_per_atom": 0.32, "unenhanced_sommerfeld_coefficient_mJ_per_K2_per_mol_of_atoms": 0.76, "density_g_per_cm3": 6.35, "volume_Å3_per_atom": 17.78, "magnetic_order": "none", "dimensions_of_bonding": 3, "is_polar": false, "nearest_neighbours_Å": {"Zn–Ga": 2.62}, "neighbours": {"Zn": "7 Ga (3 at 2.62, 3 at 2.64 and 1 at 2.66 Å)", "Ga1": "6 Zn at 2.64 Å and 6 Ga at 3.26 Å", "Ga2": "4 Zn (3 at 2.62 and 1 at 2.66 Å) and 6 Ga (3 at 2.86 and 3 at 3.26 Å)"}, "shortest_distances_of_other_pairs_Å": {"Zn–Zn": 3.29}, "lowest_mixture_of_other_formulas": [{"formula": "Ga", "share_of_atoms": 0.6}, {"formula": "Zn", "share_of_atoms": 0.4}], "energy_above_that_mixture_meV_per_atom": 120}, "structure": {"cell": {"a": 4.131, "c": 6.014}, "sites": [["Zn", "2d", "1/3", "2/3", 0.1885], ["Ga", "1a", 0, 0, 0], ["Ga", "2d", "1/3", "2/3", 0.6307]], "relaxed_in": "r²SCAN", "before_relaxation": {"source": "a calculated one from the Alexandria database", "space_group": "P-3m1", "cell": {"a": 4.321, "c": 5.818}, "sites": [["Zn", "2d", "1/3", "2/3", 0.1841], ["Ga", "1a", 0, 0, 0], ["Ga", "2d", "1/3", "2/3", 0.65]]}}, "notes_on_the_results": {"notes": ["Another structure of this formula, one from Alexandria in space group C2/m, lies 19 meV per atom below the crystal. That structure has a formation energy of 0.101 eV per atom and 16.6 Å³ per atom, and is listed with 5 atoms in its primitive cell. On its own mesh of k-points, that structure's gap is zero in r²SCAN.", "No lower state came from starting with parallel spins."]}, "run_times": {"relaxation_and_ground_state": ["The learned potential PET-MAD, first guess at the structure, which DFT may not use (5 atoms): 13 s on 4 vCPUs (Intel Xeon).", "r²SCAN single point, 5 runs (5 atoms): from 7 s (450 k-points, light settings) to 14 s (1,152 k-points) on 4 vCPUs (Intel Xeon), summing to 53 s.", "r²SCAN relaxation (5 atoms, 486 k-points, 5 steps): 19 s on 4 vCPUs (Intel Xeon).", "r²SCAN relaxation (5 atoms, 1,152 k-points, 7 steps): 6 s on 16 vCPUs (AMD EPYC).", "r²SCAN single point with band energies (5 atoms, 700 k-points, bands at 284 k-points): 15 s on 4 vCPUs (Intel Xeon).", "Together these used 8.3 vCPU-minutes."]}}